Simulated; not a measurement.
{"formula": "CaPO3", "space_group": "P2_1/c", "property": "refractive index and optical absorption", "method": {"name": "r²SCAN by independent particles, moved to HSE06's gap, without excitons, local fields, phonons or spin–orbit coupling", "program": "dft", "known_error": "In our tests on 54 crystals with direct gaps over 1.2 eV, it missed the refractive index measured below the gap by 3% on average, while Abbe numbers were about a quarter too high, and absorption near the edge was often only half the measured."}, "notes": ["The onsets share the error of HSE06's gap. In our tests on 19 crystals other than halides to which it gave over 6 eV, HSE06 missed the measured gap, mostly an edge of absorption, by 0.65 eV on average, and was usually too narrow.", "Coordinates of k are in the reciprocal axes of the conventional cell.", "The remaining notes are on the crystal's structure and ground state.", "The gap in r²SCAN is typically 20 to 30% too narrow, by our tests."], "structure": {"cell": {"a": 5.927, "b": 5.381, "c": 10.55, "beta": 114.09}, "sites": [["Ca", "4e", 0.2104, 0.0534, 0.1851], ["P", "4e", 0.3378, 0.5775, 0.417], ["O", "4e", 0.1836, 0.6944, 0.4877], ["O", "4e", 0.1801, 0.1284, 0.8204], ["O", "4e", 0.443, 0.7523, 0.3398]], "relaxed_in": "r²SCAN", "starting_structure": "a calculated one from the Alexandria database"}, "values": {"refractive_index_at_long_wavelengths": 1.62, "electronic_permittivity": 2.62, "refractive_index_at_589_nm": 1.63, "refractive_index_at_589_nm_by_polarisation": {"along b": 1.61, "nearly perpendicular to the ab plane": 1.63, "at 10° from a": 1.66}, "birefringence_at_long_wavelengths": 0.044, "birefringence_at_589_nm": 0.046, "abbe_number": 58, "onset_of_direct_absorption_at_1_per_μm_eV": 7.16, "onset_above_band_gap_eV": 0.19, "onset_of_direct_absorption_at_10_per_μm_eV": 7.42, "direct_absorption_at_589_nm_per_μm": 0, "efficiency_of_an_ideal_solar_cell_0.5_μm_thick_by_direct_absorption_percent": 0.0}, "ground_state": {"method": "r²SCAN", "program": "dft", "energy_above_hull_meV_per_atom": 107, "magnetic_order": "none"}, "notes_on_the_results": {"notes": ["Every transition is moved up by 0.92 eV, which makes the least direct gap 7.04 eV, as in HSE06. The band gap in HSE06 is 6.96 eV, and without phonons nothing is absorbed between the two.", "The transition across r²SCAN's least direct gap, at a point near k = (0.02, 0, 0.11), is forbidden or nearly so: its Kane energy 2|p|²/m is under 0.01 eV. The first transition at that point whose mean Kane energy is 1 eV or more lies 0.40 eV higher.", "Some polarisation reaches 1 per μm at 7.11 eV, and at 7.37 eV all of them do, a spread of 0.26 eV. The first polarisation lies along b and the last at 23° from a, 90° apart.", "Up to 14 eV, the mean ε₂, smoothed by 0.1 eV, has peaks of 3.4 at 10.6 eV and 2.5 at 12.7 eV."]}, "run_times": {"this_property": ["HSE06 single point with band energies (20 atoms, 18 k-points, bands at 9 k-points): 13 s on 16 vCPUs (AMD EPYC).", "r²SCAN single point with independent-particle optics (20 atoms, 60 k-points, 30-point k-mesh for the optics, 155 bands, k·p interpolation between the k-points): 83 s on 4 vCPUs (AMD EPYC).", "r²SCAN single point with independent-particle optics (20 atoms, 60 k-points, 1 k-point for the optics, 64 empty bands): 26 s on 4 vCPUs (AMD EPYC).", "Together these used 11 vCPU-minutes."]}}